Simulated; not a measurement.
{"formula": "BaPdAuGaSn", "space_group": "P4/nmm", "property": "Mössbauer parameters", "of": {"nucleus": "197Au"}, "method": {"name": "r²SCAN", "program": "dft", "known_error": "Those of linear gold(I) were 11 to 38% too small, and those of square-planar gold(III) up to 1.9 mm/s off, most of all where the measured one is near zero."}, "notes": ["Spin–orbit coupling is left out, which can move the gradients at and beside Au and Sn. In our tests it moved some heavy elements' by next to nothing, and Bi's in Bi₂Se₃ by over half.", "The line was fitted to shifts from −1.47 to +2.45 mm/s, so one outside that range may be further off."], "structure": {"origin_choice": 2, "cell": {"a": 4.664, "c": 10.839}, "sites": [["Ba", "2c", 0.25, 0.25, 0.233], ["Pd", "2a", 0.75, 0.25, 0], ["Au", "2c", 0.25, 0.25, 0.6591], ["Ga", "2c", 0.25, 0.25, 0.9012], ["Sn", "2b", 0.75, 0.25, 0.5]], "relaxed_in": "r²SCAN", "starting_structure": "a calculated one from the Open Quantum Materials Database"}, "values": {"sites": {"Au": {"isomer_shift_mm_per_s": null, "quadrupole_splitting_mm_per_s": -1.32, "Vzz_1e21_V_per_m2": -12.4, "asymmetry": 0, "Vzz_axis": "along c (towards a neighbouring Ga)"}}}, "ground_state": {"method": "r²SCAN", "program": "dft", "energy_above_hull_meV_per_atom": 57, "magnetic_order": "none"}, "notes_on_the_results": {"notes": ["The parameters are for atoms at rest. Velocities are for the γ ray of 77.3 keV. The splitting has the sign of eQVzz, for the ground level's tabulated quadrupole moment Q of +547 mb (Stone, IAEA, INDC(NDS)-0833, 2021).", "At Au the isomer shift comes out as +3.94 mm/s.", "By Löwdin's projections in the DFT code, Au's d orbitals hold 9.62 electrons, and dxy + dx²−y² − (dxz + dyz)/2 − dz² is +0.01, with z along the axis of Vzz. These counts move charge from anions to cations, so they compare only between sites with like neighbours, and to about 0.03 electron. A positive imbalance makes Vzz more positive, but uneven p orbitals, which aren't counted, often outweigh it.", "The isomer shift is against a source in Pt, from the density at the nucleus by a straight line that is fitted to the measured shifts of 12 sites. It misses those by nearly a fifth of their range, so the shift isn't given as a value."]}, "run_times": {"this_property": ["r²SCAN single point with electric field gradients (10 atoms, 1,620 k-points): 62 s on 4 vCPUs (Intel Xeon).", "r²SCAN single point with electric field gradients on a coarser k-mesh as a check (10 atoms, 784 k-points): 34 s on 4 vCPUs (Intel Xeon).", "r²SCAN single point (10 atoms, 384 k-points): 31 s on 4 vCPUs (AMD EPYC).", "Together these used 8.5 vCPU-minutes."]}}